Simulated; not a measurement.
{"formula": "LaNi2As2", "space_group": "P4/nmm", "property": "phonon-limited electrical resistivity", "method": {"name": "Harmonic phonons and their coupling to the electrons by linear response in r²SCAN, without spin–orbit coupling, and then the Boltzmann equation, whose result our own script scales to the converged plasma energy", "program": "dft", "known_error": "In our tests it gave 0.35 to 1.6 times the measured resistivities of 37 compounds, and typically 0.85 times."}, "notes": ["The mesh of phonons stands for a supercell 15 Å wide. The electrons' smearing of 0.4 eV, with which the phonons were calculated, can hide a weak charge-density wave. For the sums over the Fermi surface, the phonons and their coupling were interpolated onto a much denser mesh.", "The resistivity that is given without an axis is the inverse of the conductivity's mean over directions, the mean free path is a mean too, and the plasma energy a root mean square.", "In our tests on 20 superconductors, λ in r²SCAN was typically 1.5 times the value inferred from experiment.", "The remaining notes are on the crystal's structure and ground state.", "A real form can lie above another if it is made at high pressure or temperature. DFT can also misrank two forms, as r²SCAN puts rutile above anatase, and hcp Co above bcc."], "caution": "The crystal's structure or ground state is in some doubt; see the notes after the results.", "values": {"resistivity_300K_microohm_cm": 48, "resistivity_by_axis_300K_microohm_cm": {"a": 42, "c": 65}, "resistivity_rise_300K_percent_per_K": 0.34, "resistivity_77K_microohm_cm": 11, "resistivity_of_8nm_wire_along_best_of_three_axes_300K_microohm_cm": 73, "current_weighted_mean_free_path_300K_nm": 6.7, "drude_lifetime_300K_fs": 7.6, "electronic_thermal_conductivity_by_wiedemann_franz_300K_W_per_m_K": 15, "plasma_energy_eV": 3.7, "plasma_energy_by_axis_eV": {"a": 4.0, "c": 2.8}, "root_mean_square_fermi_speed_1e6_m_per_s": 0.48, "states_of_both_spins_at_fermi_level_per_eV_per_atom": 0.38, "electron_phonon_coupling_lambda": 1.05, "transport_electron_phonon_coupling": 0.91, "phonon_energy_below_which_half_of_the_transport_coupling_lies_meV": 5.8, "phonon_energy_below_which_half_of_the_resistivity_at_77K_lies_meV": 5.3}, "structure": {"origin_choice": 2, "cell": {"a": 4.25, "c": 9.428}, "sites": [["La", "2c", 0.25, 0.25, 0.2468], ["Ni", "2a", 0.75, 0.25, 0], ["Ni", "2c", 0.25, 0.25, 0.6149], ["As", "2b", 0.75, 0.25, 0.5], ["As", "2c", 0.25, 0.25, 0.8721]], "relaxed_in": "r²SCAN", "starting_structure": "a calculated one from the Materials Project"}, "ground_state": {"method": "r²SCAN", "program": "dft", "energy_above_hull_meV_per_atom": 10, "magnetic_order": "none"}, "notes_on_the_results": {"notes": ["In μΩ cm, the resistivity is 1207 times the transport coupling, λ_tr, over the square of the plasma energy in eV, times 0.99 for how fully 300 K excites the phonons, and times 0.60 for the rest: the current favours the states that scatter least, and the bands change within kT of the Fermi level. The rise with temperature and the value at 77 K are by Ziman's formula, which at 77 K lay 10 to 80% above the full Boltzmann equation in our tests.", "The wire is a square one along a, the best of three directions at right angles, whose walls scatter every electron diffusely. Wires in other directions may differ: in our two tests on cubic metals, they gave up to 7% more in NiAl, and about twice as much in ReO₃.", "The mean free path isn't scaled to the converged plasma energy, and its convergence with the mesh for the Fermi surface wasn't checked. With an eighth of the points on the mesh for the Fermi surface, the resistivity comes out 2% lower, and changes by up to 2% along single directions, and the wire's differs by 1%. The full mesh's density of states is within 3% of the converged one. There were 2 runs, in which the phonons' mesh, the k-points and the Fermi surface's mesh stood for supercells of the following widths. At 12, 36 and 96 Å, the softest phonons depended much on their interpolation, and λ was 1.05. The run at 15, 31 and 92 Å gave this result. At q = (0, 0, 0.5), q = (0.5, 0, 0.5) and q = (0.5, 0.5, 0.5) in the reciprocal axes of the cell that is given, where a distortion would double the primitive cell, the phonons are merely interpolated, so an instability there could be missed. Plainly interpolated, some phonons would be imaginary, and only their correction on a finer mesh of k-points makes them real, so λ is rougher than usual.", "The remaining notes are on the crystal's structure and ground state.", "The crystal lies 10 meV per atom above another structure of this formula, one from our own calculations in space group Pnma."]}, "run_times": {"this_property": ["r²SCAN single point, 2 runs (10 atoms): 9 s (64 k-points) and 24 s (512 k-points) on 4 vCPUs (Intel Xeon).", "r²SCAN relaxation (10 atoms, 216 k-points, 5 steps): 28 s on 4 vCPUs (Intel Xeon).", "r²SCAN DFPT electron–phonon coupling with its ground state, Boltzmann resistivity and Eliashberg equations, 2 runs (10 atoms): 38 min (128 k-points, 16-point q-mesh, 3,456-point fine k- and q-mesh) and 57 min (216 k-points, 8-point q-mesh, 4,096-point fine k- and q-mesh) on 60 vCPUs (Intel Xeon).", "Together these used 95 vCPU-hours."]}}